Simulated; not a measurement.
{"fragment": "SiH2Cl", "formula": "SiH2Cl", "face": "HfSi(210)", "about": "Part of a network of reactions for the thermal atomic layer deposition of HfSi on itself. The slab was cut from the crystal at rev-vdW-DF2's lattice (a = 6.878, b = 3.778, c = 5.234 Å), and is 6.0 Å thick, with its lowest 42% of atoms held and Si outermost. In rev-vdW-DF2 it had the lowest surface energy of 39 endings of 9 low-index faces that aren't polar, each in its smallest cell, at chemical potentials midway between those of the film's equilibria with its two neighbouring solids. In rev-vdW-DF2's tests of this slab with Cl, CO and an adatom, a finer k-mesh than the energies' moved an energy of adsorption by up to 0.004 eV (0.2%), a wider cell (where the site was the same) by 0.009 eV (0.5%), and more held layers by 0.07 eV (4.1%), where the percentages are of those energies' mean size.", "method": "Plane-wave PAW DFT. rev-vdW-DF2 made the structures and vibrations, from starts that learned potentials proposed, and r²SCAN+rVV10, optB88-vdW and RPBE are single points on those structures. optB88-vdW is close kin to rev-vdW-DF2, so their agreement shows little, and RPBE has no dispersion, so it binds large fragments too weakly. A star marks what is adsorbed. Each fragment is alone in its cell on a clean face, where a film that grows is crowded and rough. Energies are electronic, with no zero-point energy unless they say so. The slab is Hf24Si24, with its lowest 20 atoms held, in a cell of 1.07 nm² by 22.5 Å, with a dipole correction. Its k-mesh is 2×2 shifted for structures and 3×3 for energies, which are extrapolated from a Gaussian smearing of 0.2 eV. Each energy had a search for lower electronic states. rev-vdW-DF2's also tested for a magnet, and the other methods have spin only where it found one. Free molecules and solids were relaxed in rev-vdW-DF2 too, in cells and meshes of their own, and each method has one cutoff for them and the slab. Atoms count as bonded within 1.22 times the sum of their covalent radii plus 0.1 Å, and hollows of different stacking aren't told apart. Wavenumbers are with the slab held still, so by the reduced mass the stretch of a bond to one of its atoms is too low, by up to about half where that atom is much the lighter.", "search": "The learned potential PET-MAD relaxed 40 starts, which were made by docking it at random sites. It then tried 16 changes to the lowest. Another learned potential relaxed 96 more starts. DFT relaxed 5 of the proposed structures.", "known_errors": ["Against 9 binding energies of H, O and small molecules on Ru, Rh and Ir, derived from measurements, the mean absolute error was 0.33 eV (29% of the mean size) in rev-vdW-DF2, 0.49 (43%) in r²SCAN+rVV10, 0.33 (29%) in optB88-vdW and 0.29 (25%) in RPBE. In rev-vdW-DF2, all of them were too strong. RPBE's error is mostly that of NH₃ and two alkanes, which it binds too weakly or not at all. In rev-vdW-DF2, 7 differences between them of over 0.2 eV (0.61 on average) were 25% off, and 100% had the right sign. So rev-vdW-DF2 missed our pass mark (0.2 eV and 25%, with differences under 50% off and 85% right in sign). Trends between faces are barely tested. No measured case had a halogen, a precursor or a large ligand, or was on Mo or a compound.", "A random 75 early fragments were searched again, about three times as hard and from another seed. In rev-vdW-DF2 that found a state over 0.1 eV lower (3% of a mean formation energy) in 6 of them, by at most 0.8 eV. The larger ones among them had had about 50 to 65 starts on PET-MAD, where later ones have 112."], "first_starts_that_became_something_else_on_PET-MAD": {"SiH2* + Cl*": 9}, "formation_energy_eV": {"reaction": "SiH4(g) + HCl(g) → SiH2Cl* + 1.5 H2(g)", "rev-vdW-DF2": -2.09, "r²SCAN+rVV10": -2.11, "optB88-vdW": -2.07, "RPBE": -1.25, "range": "0.86 eV, 46% of their mean size (0.04 eV without RPBE)", "signs": "agree"}, "in_rev-vdW-DF2": {"bonded": "Si to 2 Hf; H to 1 Hf; Cl to 1 Hf", "bonds_to_the_slab_Å": {"Si1–Hf(s)": [2.61, 3.02], "H2–Hf(s)": [2.13], "Cl4–Hf(s)": [2.66]}, "own_bonds_Å": {"Si1–H2": 1.61, "Si1–H3": 1.5, "Si1–Cl4": 2.33}, "bader_charge_e": -0.72, "bader_charges_e": {"Si1": 1.27, "H2": -0.66, "H3": -0.62, "Cl4": -0.71}, "work_function_eV": {"clean": 4.4, "with_it": 4.62}, "d_band_centre_of_the_bonded_atoms_when_clean_eV": 1.4, "largest_move_of_a_slab_atom_Å": 0.23, "wavenumbers_cm-1": "80 96 158 179 239 286 468 620 705 1100 1542 2084", "poses_and_their_eV_above_it_on_the_structures_mesh": [["Si to 2 Hf; H to 1 Hf; Cl to 1 Hf", 0.0], ["Si to 2 Hf; H to 1 Hf; Cl to 1 Hf", 0.05], ["Si to 2 Hf and 2 Si; H to 1 Hf; Cl to 1 Hf", 0.31], ["Si to 2 Hf; H to 1 Hf", 0.44]], "structure_Å": "Si1 0.00 0.00 1.50; H2 -1.52 0.54 1.58; H3 0.41 0.45 2.87; Cl4 -0.38 -2.20 2.17; Hf(s) 1.04 0.07 -0.89; Hf(s) -1.96 1.42 -0.30; Hf(s) 0.35 -3.11 -0.23"}, "run_times": ["a search for a fragment's poses with the learned potential PET-MAD (52 atoms): 151 s on 16 vCPUs (Intel Xeon).", "relaxations with a learned potential, and not DFT (52 atoms): 7 s on one shared H100.", "rev-vdW-DF2 relaxation of a slab, 6 runs (48 to 52 atoms): 54 to 341 s each on 16 vCPUs (AMD EPYC, Intel Xeon).", "rev-vdW-DF2 single point on a slab, with a search for lower electronic states, 3 runs (48 to 52 atoms): 25 to 248 s each on 16 vCPUs (AMD EPYC, Intel Xeon).", "r²SCAN+rVV10 single point on a slab, with a search for lower electronic states, 2 runs (48 to 52 atoms): 90 to 153 s each on 16 vCPUs (AMD EPYC, Intel Xeon).", "optB88-vdW single point on a slab, with a search for lower electronic states, 2 runs (48 to 52 atoms): 50 to 79 s each on 16 vCPUs (AMD EPYC).", "RPBE single point on a slab, with a search for lower electronic states, 2 runs (48 to 52 atoms): 24 to 45 s each on 16 vCPUs (AMD EPYC, Intel Xeon).", "rev-vdW-DF2 force constants of an adsorbate by finite differences in the DFT code (52 atoms): 514 s on 16 vCPUs (Intel Xeon)."]}